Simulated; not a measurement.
{"formula": "VFe2Rh", "space_group": "P4/mmm", "property": "magnetic moments under pressure", "method": {"name": "r²SCAN, from cells of slightly less and more volume with the shape and atoms relaxed, at 0 K", "program": "dft", "known_error": "In our tests of r²SCAN on three strongly magnetic metals, the net moment's fall with pressure was within 12% of the measured one in two of them, but three times too small in YFe₂, and in 29 crystals whose d ln m/d ln V was 1 or more, another meta-GGA found no magnetic order in half, and typically differed by a factor of two in the rest."}, "notes": ["The remaining notes are on the crystal's structure and ground state.", "r²SCAN puts the magnetic metals Cr, Fe and Co too low in energy beside many of their compounds, so one that has been made can seem unstable, most of all where that element is among its competing phases.", "r²SCAN can give a metal moments that are too large, or that the real one lacks, and can choose the wrong order."], "structure": {"cell": {"a": 3.703, "c": 3.742}, "sites": [["V", "1a", 0, 0, 0], ["Fe", "2e", 0, 0.5, 0.5], ["Rh", "1c", 0.5, 0.5, 0]], "relaxed_in": "r²SCAN", "starting_structure": "a calculated one from the Alexandria database"}, "values": {"log_moment_slope_with_log_volume": 1.09, "hydrostatic_bulk_modulus_GPa": 179}, "ground_state": {"method": "r²SCAN", "program": "dft", "energy_above_hull_meV_per_atom": 60, "magnetic_order": "ferrimagnetic"}, "notes_on_the_results": {"notes": ["With 2% less and more volume (steps of 0.02 in ln V), and the shape and atoms relaxed, in the same magnetic order, the pressure changes by +3.76 and −3.39 GPa, which is a bulk modulus of 179 GPa. Each 1% of volume changes a by 0.39% and c by 0.21%.", "The integral of the spin density's size, which is 2.08 μB per atom, changes by −2.20% when squeezed and by +2.17% when stretched, so d ln m/d ln V is 1.09. The net moment changes by −0.001 and 0.000 μB per formula unit."]}, "run_times": {"this_property": ["r²SCAN relaxation in a fixed cell, 7 runs (4 atoms, 3,888 k-points, spin-polarised, 1 step): 8 to 18 s each on 16 vCPUs, summing to 84 s."]}}